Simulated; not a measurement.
{"formula": "Al(IO3)3", "space_group": "P6_3", "property": "large polarons", "method": {"name": "r²SCAN, by Fröhlich's model and Feynman's solution of it, from the band masses, the Born charges and the vibrations at Γ", "program": "dft", "known_error": "In our tests on six simple semiconductors and halides, the electrons' coupling lay within 20% of the value that follows from measurements in five (listed by Devreese, arXiv:cond-mat/0004497) and was half of it in CuCl (whose measured phonon we took from memory), and holes, edges of d or f bands and compounds of Pb, Bi or Po weren't tested."}, "notes": ["Spin–orbit coupling is left out. Where an edge is made of the levels of I, other than s levels, it can change that carrier's mass severalfold, and the other values change with the mass.", "Masses are in electron masses, at the polar phonons' energy from each band edge, and α is the Fröhlich coupling. The model leaves out short-range forces, which can trap a carrier whatever its α.", "Here k is in the reciprocal vectors of the cell that is given.", "The remaining notes are on the crystal's structure and ground state.", "The gap in r²SCAN is typically 20 to 30% too narrow, by our tests."], "structure": {"cell": {"a": 9.018, "c": 5.25}, "sites": [["Al", "2b", "1/3", "2/3", 0], ["I", "6c", 0.0226, 0.3355, 0.6416], ["O", "6c", 0.0423, 0.2161, 0.8982], ["O", "6c", 0.132, 0.5498, 0.7941], ["O", "6c", 0.1935, 0.7103, 0.2218]], "relaxed_in": "r²SCAN", "starting_structure": "a calculated one from the Materials Project"}, "values": {"electron_frohlich_coupling": 1.86, "electron_polaron_binding_meV": 126, "electron_polaron_mass_m_e": 1.3, "hole_frohlich_coupling": null, "hole_polaron_binding_meV": null, "hole_polaron_mass_m_e": null, "mean_longitudinal_polar_phonon_meV": 66}, "ground_state": {"method": "r²SCAN", "program": "dft", "energy_above_hull_meV_per_atom": 0, "magnetic_order": "none"}, "notes_on_the_results": {"notes": ["ε∞ is 3.77 and ε₀ is 7.70, and 1/ε∞ − 1/ε₀, as a mean over directions, is 0.135. The longitudinal polar modes that screen most lie between 32 and 104 meV. One mean stands for them only roughly.", "Electrons, at Γ: the conductivity mass is 0.94, and α uses ⟨√m⟩² = 0.87. Summed over the polar modes, α is 1.86, and with a mean phonon of 66 meV the length √(ħ/2mω) is 8.2 Å. The polaron is bound by 126 meV, and its mass is 1.3.", "Holes, at a point near k = (0.07, 0.28, 0.2): the conductivity mass is 11, and α uses ⟨√m⟩² = 15. Summed over the polar modes, α is 7.86, and with a mean phonon of 66 meV the length √(ħ/2mω) is 1.9 Å. The polaron is bound by 625 meV, and its mass is 720. With the band's anisotropy, the coupling adds to the polaron's mass, to first order, as α = 11.97 would in a round band. By direction and band, the masses run from about 2.9 to 130 or more, so one mass stands for them only roughly. The polaron's binding and mass are unsure, since so strongly coupled a carrier may well trap itself and hop, which a large polaron's model doesn't describe. None of these numbers for the holes counts as a value, since in some directions their band turns back short of the energy at which its mass is fitted, so that the fitted masses jump from one direction to the next.", "Each band within 0.12 eV of an edge is calculated out to 0.4 Å⁻¹ from it, and interpolated smoothly between the calculated directions. The conductivity mass is from the carriers' mean squared speed in those bands, by Boltzmann's weights. Their kT is set to two fifths of the phonons' energy, so that a parabolic band's current would be carried at that energy.", "For the coupling and the range of masses, a band is taken as a parabola in each direction, which understates α and the polaron's mass where it flattens further out. Where it doesn't reach the phonons' energy, the parabola is fitted where it comes nearest to that, and is rough. In the coupling, a split-off band counts by its Boltzmann factor at 300 K, or is left out if it's over 0.04 eV away and flat in some direction. A polaron's mass is the conductivity mass times the factor that Feynman's whole solution gives for the ellipsoid that best fits its band.", "The remaining notes are on the crystal's structure and ground state.", "An estimate puts this formula's other structure higher. It rests on a stored DFT result in the DFT code's r²SCAN+rVV10, shifted by a fit to the scale of the DFT code's r²SCAN. Only the shift depends on a structure that a learned potential relaxed."]}, "run_times": {"this_property": ["r²SCAN DFPT Γ-point phonons, permittivity and Born charges with their ground state (26 atoms, 45 k-points, further k-points of its own for the field's response): 66 s on 16 vCPUs (AMD EPYC).", "r²SCAN single point with band energies, 2 runs (26 atoms, 45 k-points): 23 s (bands at 49 k-points) and 61 s (bands at 393 k-points) on 16 vCPUs (AMD EPYC).", "r²SCAN single point with band energies (26 atoms, 45 k-points, bands at 1 k-point): 24 s on 4 vCPUs (Intel Xeon).", "Together these used 42 vCPU-minutes."]}}